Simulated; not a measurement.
{"formula": "HoPdGa2", "space_group": "Cmcm", "property": "relaxed structure and formation energy", "method": {"name": "r²SCAN", "program": "our DFT code", "known_error": "On compounds of trivalent lanthanides with 4f in the core in our tests, it missed measured volumes by 1.5% and five formation enthalpies by 0.1 eV per atom on average. Its competing phases and elements may have used one too. Put on one zero, their energies agreed within 0.13 meV per atom in nine of ten, but about one magnetic run in fifty ended in another state."}, "notes": ["A learned potential took the relaxation's first steps, and DFT finished it. No distortion of lower symmetry was looked for, except any that an order of spins or orbitals brings, so the crystal may be unstable against one.", "The hull is built from a list of measured and predicted phases of these elements, in the same method. Most of those were relaxed by a learned potential and then loosely by DFT, which in a few left the potential's cell as it was.", "The states at the Fermi level are averaged over about 0.1 eV.", "Our list of phases has no other structure of this formula, so none was compared.", "Ho is calculated as trivalent, with its 4f electrons held in the core, so their moment and levels are left out. Its PAW file is pslibrary's, regenerated with an added f projector that was set by agreement with VASP.", "Holding 4f in the core leaves false steps in formation energy from one lanthanide to the next. The energy above the hull mostly cancels these steps. A frozen 4f shell overstates the lanthanides' contraction. In our r²SCAN tests against measured cells, insulators' volumes were typically 2% too large with Pr or Nd and 1 to 2% too small with Dy to Tm, against 0.5% too large with Y, La or Lu."], "structure": {"cell": {"a": 4.393, "b": 10.035, "c": 6.55}, "sites": [["Ho", "4c", 0, 0.089, 0.25], ["Pd", "4c", 0, 0.7995, 0.25], ["Ga", "8f", 0, 0.373, 0.054]], "relaxed_in": "r²SCAN", "before_relaxation": {"source": "a calculated one from the Materials Project", "space_group": "Cmcm", "cell": {"a": 4.393, "b": 10.059, "c": 6.545}, "sites": [["Ho", "4c", 0, 0.0882, 0.25], ["Pd", "4c", 0, 0.7986, 0.25], ["Ga", "8f", 0, 0.3728, 0.0544]]}}, "values": {"formation_energy_eV_per_atom": -0.865, "energy_above_hull_meV_per_atom": 0, "band_gap_eV": 0.0, "states_at_fermi_level_per_eV_per_atom": 0.37, "unenhanced_sommerfeld_coefficient_mJ_per_K2_per_mol_of_atoms": 0.88, "density_g_per_cm3": 9.45, "volume_Å3_per_atom": 18.05, "magnetic_order_without_4f_moments": "none", "dimensions_of_bonding": 3, "is_polar": false, "nearest_neighbours_Å": {"Ga–Ga": 2.57, "Pd–Ga": 2.64, "Ho–Pd": 2.9}, "neighbours": {"Ho": "3 Pd (1 at 2.90 and 2 at 3.05 Å), 10 Ga (4 at 2.99, 2 at 3.13 and 4 at 3.34 Å) and 2 Ho at 3.73 Å [2 more Pd at 3.46 Å]", "Pd": "6 Ga (2 at 2.64 and 4 at 2.65 Å) and 3 Ho (1 at 2.90 and 2 at 3.05 Å)", "Ga": "2 Ga at 2.57 and 2.64 Å, 3 Pd (1 at 2.64 and 2 at 2.65 Å) and 5 Ho (2 at 2.99, 1 at 3.13 and 2 at 3.34 Å)"}, "lowest_mixture_of_other_formulas": [{"formula": "Ho2Pd3Ga5", "space_group": "Ibam", "share_of_atoms": 0.625, "formation_energy_eV_per_atom": -0.812, "structure_is_from": "Alexandria"}, {"formula": "Ho3PdGa5", "space_group": "P-62m", "share_of_atoms": 0.281, "formation_energy_eV_per_atom": -0.84, "structure_is_by_analogy": true}, {"formula": "HoPdGa", "space_group": "Pnma", "share_of_atoms": 0.094, "formation_energy_eV_per_atom": -0.962, "structure_is_from": "the Materials Project"}], "energy_above_that_mixture_meV_per_atom": -31}, "notes_on_the_results": {"notes": ["The formation energy is relative to hcp Ho (taken without spin, though weak 5d moments would lower it by about 20 meV per atom), fcc Pd (ferromagnetic in r²SCAN, unlike the real metal; the moments lower it by about 10 meV per atom) and α-Ga.", "The relaxed crystal is itself among the listed phases, one from the Materials Project, and the Materials Project or the COD lists a sample in its space group.", "No lower state came from starting with parallel or opposed spins."]}, "run_times": {"relaxation_and_ground_state": ["The learned potential PET-OMat, first guess at the structure, which DFT may not use (8 atoms): 7 s on 4 vCPUs (Intel Xeon).", "Our DFT code, r²SCAN single point, 8 runs (8 atoms): from 7 s (320 k-points, light settings) to 26 s (600 k-points) on 4 vCPUs (AMD EPYC), summing to 2.0 min.", "Our DFT code, r²SCAN single point, 4 runs (16 atoms, spin-polarised, light settings): from 11 s to 41 s (both of those: 120 k-points) on 16 vCPUs, summing to 84 s.", "Our DFT code, r²SCAN relaxation, 2 runs (8 atoms, 5 steps): 9 s (300 k-points) and 10 s (600 k-points) on 16 vCPUs (AMD EPYC).", "Our DFT code, r²SCAN single point with band energies (8 atoms, 288 k-points, bands at 262 k-points): 11 s on 16 vCPUs (AMD EPYC).", "Together these used 39 vCPU-minutes."]}}